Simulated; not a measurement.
{"formula": "YBr4", "space_group": "C2/m", "property": "spin–orbit splittings at the band edges", "method": {"name": "r²SCAN with spin–orbit coupling", "program": "dft", "known_error": "In our tests on 11 semiconductors with no atom heavier than tellurium, r²SCAN's split-off energies were typically 5% under the measured ones (in Carrier and Wei, arXiv:cond-mat/0403409), while its gaps are usually too narrow, and its spin splittings have had only one test against measurement (Sakano et al., arXiv:1205.3005)."}, "notes": ["The bands, and so the gap, were made self-consistent with spin–orbit coupling, with no atom moved.", "The crystal has an inversion, which with time reversal keeps every level twofold, so no band's spins are split.", "Coordinates of k are in the reciprocal axes of the conventional cell.", "The remaining notes are on the crystal's structure and ground state.", "The gap of a halide in r²SCAN+rVV10 is typically 25 to 35% too narrow, by our tests."], "structure": {"cell": {"a": 7.201, "b": 12.289, "c": 9.162, "beta": 99.18}, "sites": [["Y", "4g", 0, 0.1693, 0], ["Br", "4i", 0.0962, 0, 0.8207], ["Br", "4i", 0.3577, 0, 0.5417], ["Br", "8j", 0.1464, 0.3206, 0.8229]], "relaxed_in": "r²SCAN+rVV10", "starting_structure": "a calculated one from the Alexandria database"}, "values": {"r²SCAN_gap_without_the_coupling_eV": 2.36, "r²SCAN_gap_with_the_coupling_eV": 2.27, "valence_top_at": "zone-boundary point k = (0, 0, 0.5)", "conduction_bottom_at": "near k = (0.51, 0.04, 0.01)", "valence_spin_splitting_meV": 0, "valence_spin_splitting_coefficient_α_eV_Å": 0, "conduction_spin_splitting_meV": 0, "conduction_spin_splitting_coefficient_α_eV_Å": 0}, "ground_state": {"method": "r²SCAN+rVV10", "program": "dft", "energy_above_hull_meV_per_atom": 54, "magnetic_order": "none"}, "notes_on_the_results": {"notes": ["Without the coupling, neither edge is a threefold level that lies clear of the other bands, so no split-off energy is given."]}, "run_times": {"this_property": ["r²SCAN single point, 2 runs (10 atoms): 5 s (24 k-points) and 22 s (96 k-points) on 4 vCPUs (AMD EPYC).", "r²SCAN single point with band energies, 2 runs (10 atoms, 24 k-points): 8 s (bands at 33 k-points) and 14 s (bands at 49 k-points) on 4 vCPUs (AMD EPYC).", "r²SCAN+SOC single point with band energies (10 atoms, 24 k-points, with a search for the band edges over many further k-points): 14 s on 16 vCPUs (Intel Xeon).", "Together these used 7.0 vCPU-minutes."]}}